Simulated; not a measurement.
{"series": "Core levels after adsorption of compounds of W on hydroxylated monoclinic ZrO₂(-111), with 4.5 bridging OH per nm²", "what_changes": "the ligands", "about": "These values are gathered from the members' own records, and the series may have further members that aren't given here. A pair of members is compared in the methods that have both. The methods disagree on it if two put it in opposite orders, each by more than any stated margin, and it's otherwise too close to tell if one is within that margin. Signs are counted likewise. A percentage is null where the mean size is within the margin. Agreement between methods doesn't show that they're right.", "quantities": [{"quantity": "W 4f7/2 binding energy from the clean face's vacuum level, in eV", "methods_and_checks": ["Plane-wave PAW DFT in VASP 6.6.1, as the difference of total energies with and without a core hole, corrected on a surface for the hole's periodic images. Each functional takes the same structure, which r²SCAN+rVV10 in our DFT code relaxed, mostly from a learned potential's proposal. Each element's binding energies are tied to one measured line, so the functionals' agreement on their size shows little, and it's their changes between members that test them. The runs have a frozen core, and on our test molecules r²SCAN's 2p shifts of Al, Si, P and S were on average 6 to 7% larger than all-electron PySCF's, by up to 0.6 eV, and some metals' were off by as large a share or more. A small shift whose initial- and final-state parts nearly cancel can be off by a larger one. A member with unlike atoms of an element gives the sort that its note names. Unless the quantity names an element, that atom can be of another element from one member to the next, as the one that binds comes first. Outside metals each face has its own zero, its vacuum level, so a change of binding energy between faces includes that of their potentials, and spectra wouldn't show it as it stands. Members can differ in their site and coverage, and their own records have the known errors."], "members": [{"member": "WF6", "note": "4f7/2 of W in WF6, bonded to 6 F, and to 2 O of the surface; its own record has a doubt; its sort is unchecked against measurements. Its energy was slow to settle, probably as electrons drifted into a level that the hole pulls down, so every functional's value may include some or all of that transfer.", "r²SCAN": 42.01, "HSE06": 42.58, "PBEsol": 41.46}, {"member": "W(CO)6", "note": "4f7/2 of W in W(CO)6, bonded to 6 C; its sort is unchecked against measurements", "r²SCAN": 37.48, "HSE06": 37.23, "PBEsol": 37.37}], "agreement": {"margin": 0.1, "all methods": {"on_each_member's_sign": {"agree": 2, "disagree": 0}, "on_each_pair's_order": {"agree": 1, "disagree": 0}}, "HSE06 against r²SCAN": {"on_each_member's_sign": {"agree": 2, "disagree": 0}, "on_each_pair's_order": {"agree": 1, "disagree": 0}, "mean_difference": 0.16, "mean_absolute_difference_as_percent_of_the_mean_size": 1.0, "mean_absolute_difference_in_changes_between_members_as_percent_of_their_mean_size": 18.1}, "PBEsol against r²SCAN": {"on_each_member's_sign": {"agree": 2, "disagree": 0}, "on_each_pair's_order": {"agree": 1, "disagree": 0}, "mean_difference": -0.33, "mean_absolute_difference_as_percent_of_the_mean_size": 0.8, "mean_absolute_difference_in_changes_between_members_as_percent_of_their_mean_size": 9.7}}}, {"quantity": "shift from the substrate's own line, of a surface atom that the species has changed, in eV", "methods_and_checks": ["Plane-wave PAW DFT in VASP 6.6.1, as the difference of total energies with and without a core hole, corrected on a surface for the hole's periodic images. Each functional takes the same structure, which r²SCAN+rVV10 in our DFT code relaxed, mostly from a learned potential's proposal. Each element's binding energies are tied to one measured line, so the functionals' agreement on their size shows little, and it's their changes between members that test them. The runs have a frozen core, and on our test molecules r²SCAN's 2p shifts of Al, Si, P and S were on average 6 to 7% larger than all-electron PySCF's, by up to 0.6 eV, and some metals' were off by as large a share or more. A small shift whose initial- and final-state parts nearly cancel can be off by a larger one. A member with unlike atoms of an element gives the sort that its note names. Unless the quantity names an element, that atom can be of another element from one member to the next, as the one that binds comes first. Outside metals each face has its own zero, its vacuum level, so a change of binding energy between faces includes that of their potentials, and spectra wouldn't show it as it stands. Members can differ in their site and coverage, and their own records have the known errors."], "members": [{"member": "WF6", "note": "3d5/2 of surface Zr bonded to 6 O, and to F of the species; its sort is unchecked against measurements", "r²SCAN": 0.21, "HSE06": 0.23, "PBEsol": 0.2}, {"member": "W(CO)6", "note": "3d5/2 of surface Zr bonded to 6 O, and to O of the species; its sort is unchecked against measurements", "r²SCAN": -0.21, "HSE06": -0.21, "PBEsol": -0.18}], "agreement": {"margin": 0.1, "all methods": {"on_each_member's_sign": {"agree": 2, "disagree": 0}, "on_each_pair's_order": {"agree": 1, "disagree": 0}}, "HSE06 against r²SCAN": {"on_each_member's_sign": {"agree": 2, "disagree": 0}, "on_each_pair's_order": {"agree": 1, "disagree": 0}, "mean_difference": 0.01, "mean_absolute_difference_as_percent_of_the_mean_size": 4.8, "mean_absolute_difference_in_changes_between_members_as_percent_of_their_mean_size": 4.8}, "PBEsol against r²SCAN": {"on_each_member's_sign": {"agree": 2, "disagree": 0}, "on_each_pair's_order": {"agree": 1, "disagree": 0}, "mean_difference": 0.01, "mean_absolute_difference_as_percent_of_the_mean_size": 9.5, "mean_absolute_difference_in_changes_between_members_as_percent_of_their_mean_size": 9.5}}}]}